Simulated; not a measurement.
{"material": "amorphous Zr₆₃W₃₇", "family": "amorphous metals", "design": {"base": "Zr", "second": "W", "second_percent": 37, "third": null, "third_percent": 0, "fourth": null, "fourth_percent": 0}, "nominal_atomic_percent": {"W": 37.0, "Zr": 63.0}, "method": "One cell of this glass, which learned potentials quenched from the melt and DFT then relaxed. One cell's values scatter about the glass's. So fast a quench leaves more disorder than a real glass has, and the composition may really crystallise or unmix. VASP then calculated the cells in r²SCAN at one k-point, without spin. A cell counts as relaxed if no force is over 0.15 eV/Å. For the moduli, our DFT code relaxed the atoms of this cell further, to a tolerance of 0.01 eV/Å, in r²SCAN at one k-point, at VASP's volume and with spin treated as in VASP. No atom moved by more than 0.10 Å. Our DFT code then relaxed the atoms again under each of six strains, at ±1%. A cell gives no moduli if an atom then moves by over 0.15 Å. One k-point is coarse for a metal, so a finer mesh could move the moduli either way. The moduli are Voigt's averages, an upper bound. Neighbours are counted within the mean of their solid-angle shells, and their means are over the atoms. The mean bond length averages each kind of bond's median. The formation energy is from the elements' crystals and molecules, whose runs had their own cutoff and k-meshes, with no correction.", "check_against_measurements": {"summary": "Against measurements on amorphous metals, this method's mean error, and its root-mean-square error in a change, were: density 3% high and 9% (31 cases); Young's modulus 9% low and 17% (58 cases, and 2 with no value). Over amorphous materials of all sorts, they were 1% high and 2% for 50 bond lengths, and 1% high and 13% for 53 coordination numbers. No formation energy or thermal conductivity was compared. Magnetisations were compared almost only for alloys rich in Fe, Co and Ni. The spins start parallel, so a dilute alloy can keep a moment here and really be no ferromagnet, as Co₄₅Y₅₅ did, with 0.12 T. Moduli for which DFT relaxed the atoms under strain, as here, weren't compared with measurements. In those that were, a learned potential proposed how the atoms shift, which relaxes them less fully, and so gives stiffer values. So this record's method is probably further below measured moduli, on average, than that comparison shows.", "properties": {"density": {"bar": "missed, with an error in a change of 9%, against a bar of 5.5% and 80% for predicting no change", "least_change_taken_as_resolved": "10%"}, "Young's modulus": {"bar": "unchecked", "least_change_taken_as_resolved": "22%"}}}, "atoms_in_the_cell": {"W": 37, "Zr": 63}, "density_g_per_cm3": 10.145, "youngs_modulus_gpa": 78.774, "mean_coordination": 12.46, "mean_bond_length_angstrom": 3.079, "formation_energy_ev_per_atom": 0.192, "bulk_modulus_gpa": 127.24, "shear_modulus_gpa": 28.198, "failures": [], "structure_from_the_learned_potential": {"cubic_cell_side_angstrom": 12.719, "positions_angstrom": {"W": [[2.51, 8.932, 7.572], [2.942, 1.356, 8.516], [1.188, 1.811, 5.888], [9.176, 9.017, 12.661], [3.212, 0.916, 11.255], [3.341, 0.432, 1.176], [2.596, 10.491, 1.629], [0.235, 10.32, 7.323], [4.127, 8.877, 3.191], [11.214, 1.063, 12.026], [5.497, 1.954, 7.65], [11.17, 1.492, 6.333], [3.256, 8.375, 10.243], [0.751, 1.163, 10.363], [7.568, 2.714, 9.012], [2.312, 3.499, 10.358], [11.465, 8.742, 11.333], [1.375, 0.057, 2.843], [5.744, 11.626, 1.764], [9.274, 7.493, 10.418], [10.668, 11.542, 7.4], [10.723, 8.976, 8.384], [10.227, 5.204, 3.105], [8.279, 5.072, 5.019], [1.235, 12.096, 12.49], [10.046, 11.482, 12.411], [5.775, 6.808, 3.072], [7.672, 7.903, 8.529], [2.557, 2.486, 2.937], [7.266, 11.21, 12.356], [1.449, 9.506, 11.97], [0.353, 0.238, 7.882], [4.329, 9.519, 5.788], [0.621, 8.582, 9.478], [6.791, 0.134, 3.784], [5.629, 0.812, 12.453], [3.97, 5.772, 10.581]], "Zr": [[0.05, 7.443, 6.76], [0.936, 2.122, 0.513], [1.862, 6.056, 8.683], [3.604, 4.038, 7.678], [10.883, 9.501, 5.073], [11.274, 0.328, 1.999], [1.475, 9.67, 4.497], [8.551, 7.622, 3.508], [12.422, 6.819, 4.142], [9.629, 3.599, 7.443], [1.448, 6.391, 11.757], [10.348, 3.296, 0.953], [8.332, 0.397, 7.712], [8.274, 0.915, 11.074], [5.314, 9.915, 8.438], [3.775, 8.02, 0.397], [10.925, 7.812, 1.942], [6.292, 8.414, 10.968], [1.316, 7.914, 1.885], [7.193, 3.325, 12.557], [7.208, 2.426, 5.503], [6.905, 4.911, 7.412], [0.269, 4.966, 1.817], [5.134, 2.918, 10.291], [12.529, 2.536, 3.508], [8.722, 10.505, 9.897], [3.976, 1.845, 5.351], [3.038, 7.019, 5.326], [5.794, 12.158, 6.365], [5.665, 12.555, 9.717], [8.278, 9.925, 6.799], [11.061, 6.134, 12.33], [2.329, 11.247, 9.576], [9.001, 10.661, 2.261], [9.49, 4.022, 10.596], [12.365, 3.805, 11.127], [8.307, 6.309, 0.44], [4.269, 10.85, 11.958], [3.675, 3.342, 0.195], [3.906, 11.918, 3.84], [2.667, 11.807, 6.568], [5.38, 2.057, 2.466], [9.255, 12.283, 4.874], [6.592, 8.84, 1.259], [5.505, 5.714, 0.371], [3.263, 5.49, 2.519], [9.612, 2.507, 3.937], [11.612, 4.472, 5.671], [6.902, 5.57, 10.242], [9.601, 6.858, 6.566], [12.24, 10.411, 1.402], [11.474, 6.177, 9.204], [0.348, 3.243, 8.172], [7.433, 4.405, 2.645], [1.818, 4.396, 5.08], [8.2, 0.833, 1.432], [12.418, 12.154, 4.973], [5.052, 4.619, 4.836], [11.986, 11.226, 10.205], [4.762, 7.062, 8.179], [6.649, 10.072, 4.127], [6.391, 7.498, 5.754], [10.743, 1.308, 9.324]]}}, "structure_relaxed_by_dft": {"cubic_cell_side_angstrom": 12.712, "positions_angstrom": {"W": [[2.512, 8.881, 7.549], [3.002, 1.331, 8.514], [1.234, 1.74, 5.813], [9.088, 9.059, 12.611], [3.201, 0.901, 11.234], [3.404, 0.456, 1.181], [2.66, 10.459, 1.638], [0.218, 10.284, 7.319], [3.978, 8.798, 3.225], [11.235, 1.044, 11.992], [5.505, 2.023, 7.569], [11.185, 1.503, 6.325], [3.227, 8.368, 10.238], [0.751, 1.089, 10.362], [7.557, 2.612, 9.013], [2.269, 3.494, 10.355], [11.44, 8.702, 11.335], [1.368, 0.029, 2.82], [5.829, 11.726, 1.735], [9.297, 7.572, 10.303], [10.654, 11.55, 7.386], [10.667, 8.942, 8.383], [10.237, 5.253, 3.136], [8.374, 5.1, 5.06], [1.241, 12.035, 12.528], [10.155, 11.436, 12.495], [5.768, 6.865, 3.168], [7.578, 7.943, 8.53], [2.56, 2.514, 2.878], [7.262, 11.224, 12.308], [1.428, 9.49, 11.986], [0.374, 0.191, 7.878], [4.35, 9.44, 5.792], [0.588, 8.574, 9.455], [6.827, 0.096, 3.841], [5.64, 0.876, 12.418], [3.936, 5.803, 10.666]], "Zr": [[0.009, 7.419, 6.738], [0.957, 2.107, 0.509], [1.843, 6.059, 8.666], [3.526, 4.029, 7.71], [10.888, 9.477, 5.032], [11.286, 0.312, 1.979], [1.487, 9.655, 4.54], [8.529, 7.72, 3.521], [12.312, 6.774, 4.104], [9.658, 3.584, 7.418], [1.319, 6.419, 11.695], [10.379, 3.289, 0.93], [8.369, 0.462, 7.534], [8.414, 0.871, 11.098], [5.352, 9.9, 8.445], [3.708, 7.855, 0.344], [10.932, 7.883, 1.791], [6.272, 8.426, 11.02], [1.289, 7.908, 1.9], [7.22, 3.338, 12.554], [7.179, 2.462, 5.41], [6.929, 4.854, 7.466], [0.263, 4.915, 1.79], [5.072, 2.982, 10.25], [12.533, 2.491, 3.485], [8.716, 10.563, 9.894], [3.976, 1.881, 5.3], [2.956, 6.949, 5.352], [5.702, 12.144, 6.409], [5.63, 12.596, 9.709], [8.296, 9.932, 6.779], [10.992, 6.057, 12.311], [2.305, 11.191, 9.561], [8.855, 10.684, 2.234], [9.448, 4.03, 10.559], [12.341, 3.773, 11.091], [8.307, 6.413, 0.41], [4.261, 10.836, 11.948], [3.683, 3.39, 0.165], [3.888, 11.906, 3.855], [2.643, 11.815, 6.511], [5.419, 2.149, 2.451], [9.36, 12.245, 4.762], [6.441, 8.897, 1.305], [5.617, 5.779, 0.456], [3.326, 5.429, 2.567], [9.61, 2.568, 3.966], [11.621, 4.424, 5.651], [6.871, 5.607, 10.227], [9.666, 6.899, 6.607], [12.302, 10.424, 1.697], [11.559, 6.125, 9.25], [0.4, 3.174, 8.155], [7.41, 4.498, 2.673], [1.816, 4.386, 5.091], [8.213, 0.882, 1.47], [12.433, 12.104, 4.961], [5.052, 4.616, 4.937], [11.944, 11.227, 10.161], [4.72, 7.01, 8.214], [6.587, 10.025, 4.153], [6.485, 7.432, 5.859], [10.752, 1.325, 9.25]]}}, "run_times": ["tight r²SCAN relaxation in our DFT code, 6 runs (100 atoms): 27 to 132 s each on 16 vCPUs (AMD EPYC, Intel Xeon).", "r²SCAN relaxations in our DFT code at a strain of each sign, 18 runs (100 atoms): 51 to 141 s each on 16 vCPUs (AMD EPYC, Intel Xeon)."]}